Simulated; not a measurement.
{"formula": "GdFeO3", "space_group": "Pnma", "property": "the elastic constants, and the bulk, shear and Young's moduli", "method": {"name": "small strains, starting from the crystal as relaxed in vdW-DF2", "program": "VASP 6.6.1", "run_in": "vdW-DF2", "as_run": ["VASP strained the relaxed crystal, in vdW-DF2."], "in_general": "The cell is strained slightly along each independent direction, its atoms are relaxed, and the elastic constants are read from the stresses, in the ground state's own method and magnetic order. The moduli are Hill's means for a dense polycrystal at 0 K. They say how a perfect crystal gives at first, and nothing of when it yields or breaks. Our DFT code, VASP or ABINIT gives the forces and stresses, and our own scripts fit the constants to them. Outside our DFT code they also relax the atoms, and they correct VASP's stress for its cutoff."}, "notes": ["VASP strained the relaxed crystal, in vdW-DF2."], "structure": {"cell": {"a": 6.187, "b": 7.472, "c": 5.396}, "sites": [["Gd", "4c", 0.0903, 0.25, 0.4852], ["Fe", "4a", 0, 0, 0], ["O", "4c", 0.4536, 0.25, 0.615], ["O", "8d", 0.1597, 0.5496, 0.7103]], "relaxed_in": "vdW-DF2", "starting_structure": "a measured one from the Crystallography Open Database"}, "values": {"bulk_modulus_in_GPa": null, "shear_modulus_in_GPa": null, "Young's_modulus_in_GPa": null}, "notes_on_the_results": {"notes": ["Stiffness: no result. A strained cell's calculation didn't finish."]}, "run_times": {"this_calculation": ["The learned potential PET-OMat, finite-difference Hessian to precondition DFT's relaxation (20 atoms): 11 s on 4 vCPUs (Intel Xeon).", "VASP, vdW-DF2 relaxation in a fixed cell for the elastic constants, unfinished (20 atoms, 880 k-points, spin-polarised): 5.0 h on 32 vCPUs (AMD EPYC).", "Together these used 160 vCPU-hours."]}}